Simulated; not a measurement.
{"formula": "SrCa2Zn", "space_group": "Cmcm", "property": "relaxed structure and formation energy", "method": {"name": "r²SCAN", "program": "dft", "known_error": "On alloys and other crystals with few anions or none in our tests, it missed measured formation enthalpies by 0.05 eV per atom and volumes by 1.5% on average. Its competing phases and elements may have used any of our builds. Put on one zero, their energies agreed within 0.13 meV per atom in nine of ten, but about one magnetic run in fifty ended in another state."}, "notes": ["The hull is built from a list of measured and predicted phases of these elements, in the same method. Most of those were relaxed by a learned potential and then loosely by DFT, which in a few left the potential's cell as it was.", "The states at the Fermi level are averaged over about 0.1 eV.", "The formation energy is relative to fcc Sr (ferromagnetic in r²SCAN, unlike the real metal; the moments lower that metal by about 8 meV per Sr atom), fcc Ca and hcp Zn.", "r²SCAN can give a metal moments that are too large, or that the real one lacks, and can choose the wrong order."], "caution": "Some of these results are doubtful; see the notes after them.", "structure": {"cell": {"a": 4.294, "b": 13.421, "c": 10.381}, "sites": [["Sr", "4c", 0, 0.0687, 0.25], ["Ca", "8f", 0, 0.3511, 0.064], ["Zn", "4c", 0, 0.7559, 0.25]], "relaxed_in": "r²SCAN", "before_relaxation": {"source": "a calculated one from the Alexandria database", "space_group": "Cmcm", "cell": {"a": 4.905, "b": 12.475, "c": 9.597}, "sites": [["Sr", "4c", 0, 0.0582, 0.25], ["Ca", "8f", 0, 0.3484, 0.0568], ["Zn", "4c", 0, 0.7678, 0.25]]}}, "values": {"formation_energy_eV_per_atom": -0.108, "energy_above_hull_meV_per_atom": 23, "cohesive_energy_eV_per_atom": 1.97, "band_gap_eV": 0.0, "states_at_fermi_level_per_eV_per_atom": 0.98, "unenhanced_sommerfeld_coefficient_mJ_per_K2_per_mol_of_atoms": 2.31, "density_g_per_cm3": 2.59, "volume_Å3_per_atom": 37.39, "magnetic_order": "ferromagnetic", "kind_of_order_is_decided_in_this_method": true, "net_moment_μB_per_formula_unit": 0.31, "dimensions_of_bonding": 3, "is_polar": false, "nearest_neighbours_Å": {"Ca–Zn": 3.16, "Sr–Zn": 3.3}, "neighbours": {"Sr": "2 Zn at 3.30 Å (81° apart), 10 Ca (4 at 4.05, 4 at 4.11 and 2 at 4.25 Å) and 2 Sr at 4.29 Å [1 more Zn at 4.20 Å]", "Ca": "3 Zn (2 at 3.16 and 1 at 3.56 Å, the nearest two 86° apart), 3 Ca (2 at 3.71 and 1 at 3.86 Å) and 4 Sr (2 at 4.05 and 2 at 4.11 Å)", "Zn": "6 Ca (4 at 3.16 and 2 at 3.56 Å) and 2 Sr at 3.30 Å"}, "lowest_mixture_of_other_formulas": [{"formula": "Ca5Zn3", "space_group": "I4/mcm", "share_of_atoms": 0.5, "formation_energy_eV_per_atom": -0.191, "structure_is_from": "the Materials Project"}, {"formula": "Sr2Ca", "space_group": "P-3m1", "share_of_atoms": 0.375, "formation_energy_eV_per_atom": -0.01, "structure_is_from": "our own calculations"}, {"formula": "CaZn", "space_group": "Pnma", "share_of_atoms": 0.125, "formation_energy_eV_per_atom": -0.252, "structure_is_by_analogy": true}], "energy_above_that_mixture_meV_per_atom": 23}, "notes_on_the_results": {"notes": ["DFT reaches this structure both by itself and after a learned potential has taken the relaxation's first steps. No distortion of lower symmetry was looked for, except any that an order of spins or orbitals brings, so the crystal may be unstable against one.", "The crystal's relaxation moved far from the starting structure.", "Another structure of this formula, one from Alexandria in space group P4mm, lies 10 meV per atom above the crystal."]}, "run_times": {"relaxation_and_ground_state": ["The learned potential PET-MAD, first guess at the structure, which DFT may not use (8 atoms): 9 s on 4 vCPUs (AMD EPYC).", "r²SCAN single point, 7 runs (8 atoms): from 14 s (120 k-points, light settings) to 2.2 min (120 k-points, spin-polarised, light settings) on 4 vCPUs (Intel Xeon), summing to 7.0 min.", "r²SCAN single point, 3 runs (16 atoms, spin-polarised, light settings): from 10 s (60 k-points) to 55 s (72 k-points) on 16 vCPUs, summing to 84 s.", "r²SCAN relaxation, 7 runs (8 atoms): from 17 s (288 k-points, 5 steps) to 95 s (288 k-points, spin-polarised, 5 steps) on 16 vCPUs, summing to 4.8 min.", "r²SCAN single point with band energies (8 atoms, 288 k-points, bands at 166 k-points, spin-polarised): 29 s on 16 vCPUs (AMD EPYC).", "Together these used 2.3 vCPU-hours."]}}